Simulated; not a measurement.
{"film": "amorphous In–Ga–Zn oxide (In:Ga:Zn = 1:2:1)", "defect": "an oxygen vacancy", "method": "Plane-wave PAW DFT in VASP 6.6.1, with the potentials In_d, Ga_d_GW, Zn, O and H, at 450 eV, in a periodic amorphous cell of about 72 metal atoms, made self-consistent at the one k-point (¼, ¼, ¼). Each run begins with a rough one in PBEsol, which in a charged cell gives a BRMIX warning, as it starts from neutral atoms. Every run is a single point at a structure that r²SCAN relaxed in our DFT code, in a cell that a learned potential had quenched. A defect's structure is a minimum from a search about one site. It needn't be the lowest there, nor its charge the stable one. The cell has one defect for about 100 O, and a uniform background cancels any charge. Its O are matched to the perfect film's by the least movement, which also names any vacant site, and a distance from the defect is from the nearest of that site and its H. r²SCAN and LAK are meta-GGAs, and HSE06 is a screened hybrid. A hyperfine coupling, as ESR or ENDOR sees it, is between the cell's one unpaired electron and a nucleus, with the atoms at rest, scalar relativity and no spin–orbit coupling. It has an isotropic (Fermi contact) part and a dipolar one, and its principal values include both. The core's polarisation is included for O, and left out for the metals. The nuclear g-factors are 5.586 for ¹H, −0.758 for ¹⁷O, 1.231 for ¹¹⁵In, 1.344 for ⁶⁹Ga and 0.350 for ⁶⁷Zn, from PySCF's table. An atom's spin is that within its own sphere, so the atoms' spins add up to less than one, and H's small sphere holds only about 37% of a neutral H atom's. The spread is the share of the atoms over which the spin lies, by the participation ratio of their spins' sizes. The pattern's standard deviation is that in field of all the ESR lines together, resolved splittings included, from the couplings of all the cell's In, Ga and H, taken as those isotopes, over all directions, at a g of 2 and in a much greater field. It isn't one line's width, and where one nucleus gives most of it, ESR may see separate lines. In, Ga and Zn count as bonded to O within 2.65, 2.35 and 2.5 Å, and to H within 2.45, 2.2 and 2.25, and H to O within 1.3.", "film's_making": "The film is modelled by 8 cubic, periodic and stoichiometric cells of 171 atoms, with no surface and no hydrogen of their own. A learned potential cooled each from a melt, at 10 K/ps from 1,900 to 700 K, at no pressure. r²SCAN relaxed the cells to zero pressure, though a cube keeps a shear stress of about 1 GPa, and aged them: it put a vacancy (neutral, and +2) or a proton at each O, or a hydride beside each metal atom, relaxed, undid that and relaxed again, and kept any form that was over 0.04 eV lower with no O–O or metal–metal bond. A wider search can still find lower ones. A sputtered or ALD film isn't made so, and its structure may differ.", "known_errors": "Such a form is almost never the stable one, and many sites have none. Of about 2,100, 99% lay over the mean of the two neighbouring charges in HSE06, and a neutral H atom by 1.7 to 3.2 eV. In eight small radicals in r²SCAN, each element's largest principal values were on average within 3% of those of PySCF with all electrons. In another, whose spin lies in a p orbital of O, r²SCAN's isotropic part there was 50% too large, and HSE06's 4%. At a Zn with spin in its d shell, the core's term that is left out can exceed the isotropic coupling. In six defects' cells in r²SCAN, four k-points moved the largest isotropic coupling by at most 3%, though in three the gap closed, so a larger cell, which wasn't tried, might not hold the electron so. LAK's and HSE06's values are at r²SCAN's structure, and would differ at their own. No second code has repeated a film.", "lab_check": "Against the largest principal values at ten nuclei, of interstitial Zn in ZnSe, H in CaF₂, muonium in MgO and the radicals ZnH, GaO and InO, HSE06's median miss was 5%, with eight within 30%, which passes our bars of 15% and three quarters. r²SCAN's was 5%, and LAK's 6%. But the only Ga and In among them, in GaO and InO, were 46 and 68% too small in HSE06, 30 and 44% in r²SCAN, and 10 and 12% in LAK. We found no measured coupling of a vacancy, or in a film.", "series": "Hyperfine couplings: oxygen vacancies in amorphous In–Ga–Zn oxide (In:Ga:Zn = 1:2:1)", "cell": {"name": "cell 4, site 139, from a later search", "atoms_with_no_defect": "In18 Ga36 Zn18 O99", "side_Å": 12.97, "film's_density_g/cm³": 5.66}, "charge": "+1", "metals_about_the_vacant_site_in_the_perfect_film": "Ga3", "atoms_within_4_Å_of_the_defect_or_described_below,_by_their_numbers_in_this_cell,_xyz_in_Å": "the vacant site: 0.00 0.00 0.00; Ga 29: -0.56 -0.99 1.22; O 152: 0.68 0.43 -2.35; Ga 30: -1.13 0.13 -2.40; O 76: -2.22 1.14 -1.36; O 94: 0.31 2.77 -0.73; O 164: -2.44 -0.50 1.56; O 146: -1.19 -2.72 0.47; O 102: 0.51 -1.41 2.68; O 134: -0.87 0.97 2.83; Ga 45: 1.85 2.65 0.27; Zn 57: -3.20 0.79 0.19; O 129: -1.30 -1.68 -2.61; O 109: 3.07 1.29 0.56; Zn 71: 2.05 -0.86 -2.62; Ga 42: 0.96 2.27 -2.42; O 108: 1.23 3.00 1.95; Ga 25: -0.44 2.74 2.71; In 12: -3.52 -2.28 1.01; Ga 49: -2.67 0.42 3.20; Zn 69: -1.17 -4.12 1.86", "electrons": "one more than O²⁻, OH⁻, H⁻ and H₂ need", "spin's_spread": {"r²SCAN": 0.02, "LAK": 0.021, "HSE06": 0.018}, "atom_with_the_most_spin_in_its_sphere": {"r²SCAN": "Ga 29", "LAK": "Ga 29", "HSE06": "Ga 29"}, "nuclei,_which_are_any_H_and_the_atoms_with_the_most_spin_or_contact_density": [{"nucleus": "⁶⁹Ga of atom 29", "neighbours": "O at 1.86, 1.97 and 1.99 Å; nearest metal Zn at 3.16 Å", "from_the_defect_Å": 1.67, "in_the_perfect_film": "O at 1.82, 1.83, 1.91 and 1.94 Å; nearest metal Zn at 3.16 Å", "moved_from_there_Å": 0.15, "spin_in_s,_p_and_d": {"r²SCAN": "0.193 0.113 0.001", "LAK": "0.195 0.108 0.000", "HSE06": "0.206 0.114 0.005"}, "isotropic_coupling_MHz": {"r²SCAN": 3813, "LAK": 3916, "HSE06": 4026}, "principal_values_MHz": {"r²SCAN": [3743, 3745, 3951], "LAK": [3843, 3844, 4062], "HSE06": [3954, 3955, 4170]}}, {"nucleus": "¹⁷O of atom 102", "neighbours_(and_how_many_O_each_metal_has)": "Ga at 1.85 Å (4 O), Ga at 1.86 Å (3 O), Zn at 2.02 Å (4 O)", "from_the_defect_Å": 3.07, "in_the_perfect_film": "Ga at 1.83 Å (4 O), Ga at 1.86 Å (4 O), Zn at 2.03 Å (4 O)", "moved_from_there_Å": 0.05, "spin_in_s,_p_and_d": {"r²SCAN": "0.007 0.062 0.000", "LAK": "0.007 0.069 0.000", "HSE06": "0.008 0.061 0.000"}, "isotropic_coupling_MHz": {"r²SCAN": -65.4, "LAK": -66.9, "HSE06": -68.2}, "principal_values_MHz": {"r²SCAN": [-52.7, -52.7, -90.9], "LAK": [-53.8, -54.1, -92.7], "HSE06": [-55.3, -55.5, -93.7]}}, {"nucleus": "¹⁷O of atom 146", "neighbours_(and_how_many_O_each_metal_has)": "Zn at 1.97 Å (4 O), Ga at 1.99 Å (3 O), In at 2.11 Å (6 O), In at 2.43 Å (6 O)", "from_the_defect_Å": 3.01, "in_the_perfect_film": "Ga at 1.91 Å (4 O), Zn at 1.96 Å (4 O), In at 2.14 Å (6 O), In at 2.49 Å (6 O)", "moved_from_there_Å": 0.04, "spin_in_s,_p_and_d": {"r²SCAN": "0.010 0.042 0.000", "LAK": "0.010 0.048 0.000", "HSE06": "0.010 0.041 0.000"}, "isotropic_coupling_MHz": {"r²SCAN": -92, "LAK": -92, "HSE06": -95}, "principal_values_MHz": {"r²SCAN": [-83, -84, -109], "LAK": [-83, -83, -109], "HSE06": [-86, -86, -112]}}, {"nucleus": "⁶⁷Zn of atom 69", "neighbours": "O at 1.92, 1.94, 1.97 and 2.02 Å; nearest metal Zn at 2.93 Å", "from_the_defect_Å": 4.67, "in_the_perfect_film": "O at 1.93, 1.95, 1.96 and 2.00 Å; nearest metal Zn at 2.93 Å", "moved_from_there_Å": 0.06, "spin_in_s,_p_and_d": {"r²SCAN": "0.004 0.003 0.001", "LAK": "0.003 0.003 0.001", "HSE06": "0.003 0.003 0.001"}, "isotropic_coupling_MHz": {"r²SCAN": 16.8, "LAK": 14.7, "HSE06": 14.6}, "principal_values_MHz": {"r²SCAN": [16.1, 16.3, 18.1], "LAK": [14.0, 14.1, 16.1], "HSE06": [14.0, 14.1, 15.7]}}, {"nucleus": "⁶⁹Ga of atom 49", "neighbours": "O at 1.87, 1.87, 1.90, 1.92 and 2.17 Å; nearest metal Zn at 3.08 Å", "from_the_defect_Å": 4.19, "in_the_perfect_film": "O at 1.88, 1.88, 1.90, 1.91 and 2.08 Å; nearest metal Zn at 3.03 Å", "moved_from_there_Å": 0.07, "spin_in_s,_p_and_d": {"r²SCAN": "0.003 0.000 0.001", "LAK": "0.003 0.000 0.001", "HSE06": "0.003 0.000 0.001"}, "isotropic_coupling_MHz": {"r²SCAN": 66.4, "LAK": 57.4, "HSE06": 58.2}, "principal_values_MHz": {"r²SCAN": [65.2, 66.0, 68.2], "LAK": [56.0, 56.8, 59.2], "HSE06": [56.9, 57.8, 59.9]}}, {"nucleus": "¹¹⁵In of atom 12", "neighbours": "O at 2.06, 2.14, 2.15, 2.18, 2.27 and 2.43 Å; nearest metal Zn at 3.11 Å", "from_the_defect_Å": 4.31, "in_the_perfect_film": "O at 2.05, 2.14, 2.15, 2.15, 2.32 and 2.49 Å; nearest metal Zn at 3.14 Å", "moved_from_there_Å": 0.08, "spin_in_s,_p_and_d": {"r²SCAN": "0.003 0.000 0.000", "LAK": "0.002 0.000 0.000", "HSE06": "0.002 0.000 0.000"}, "isotropic_coupling_MHz": {"r²SCAN": 78.4, "LAK": 60.4, "HSE06": 65.3}, "principal_values_MHz": {"r²SCAN": [77.6, 78.3, 79.3], "LAK": [59.6, 60.3, 61.2], "HSE06": [64.4, 65.1, 66.3]}}], "ESR_pattern's_standard_deviation_mT": {"whole": {"r²SCAN": 152.7, "LAK": 156.7, "HSE06": 161.1}, "without_the_nucleus_that_adds_most": {"r²SCAN": 11.1, "LAK": 8.2, "HSE06": 8.7}}, "run_times": ["r²SCAN single point with spin, and hyperfine couplings, in VASP (170 atoms): 2,975 s on 16 vCPUs (AMD EPYC).", "LAK single point with spin, and hyperfine couplings, in VASP (170 atoms): 2,412 s on 16 vCPUs (AMD EPYC).", "HSE06 single point with spin, and hyperfine couplings, in VASP (170 atoms): 4,569 s on 32 vCPUs (AMD EPYC)."]}